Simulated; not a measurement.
{"formula": "La3Pt2Cu2Si4", "space_group": "Immm", "property": "optical response and colour of a metal", "method": {"name": "r²SCAN", "program": "dft", "known_error": "In our tests on 21 metals, its reflectance near 633 nm missed the measured one by 4 percentage points in the median, but by 19 to 28 in copper, TiN and AuAl₂, and in an earlier test by 38 in VN."}, "notes": ["The spectrum is that of independent particles, without local fields or spin–orbit coupling. The free electrons' damping isn't calculated, but taken as 0.1 eV. The transitions between bands are smeared by 0.1 eV, and their lifetimes, which would smooth peaks and dips, are left out.", "A reflectance is a flat surface's at normal incidence, and the colour is that of its mirror reflection in daylight. They and ε are means over polarisations. The film is free-standing and has that mean ε, and the sunlight is AM1.5G. The sphere is far smaller than the wavelength, and a value for a range is a mean over photon energy.", "r²SCAN misplaces the f levels of La, so the transitions from or to them are unreliable.", "The lowest plasmon is taken as the first energy at which ε₁ rises through zero with an ε₂ under 2, or under 5 if that zero is sharp. The strongest peak of energy loss can lie far higher. Over 8 eV ε₁ often grazes zero, so the plasmon can be many eV wide, and another zero could have counted. Its energy hasn't been tested against measurement."], "values": {"unscreened_plasma_energy_of_free_electrons_eV": 3.38, "least_unscreened_plasma_energy_over_polarisations_eV": 2.87, "polarisation_of_plasmon_and_onset": "along a", "lowest_plasmon_eV": 14.42, "interband_onset_eV": null, "reflectance_percent": {"450 nm": 40, "550 nm": 42, "633 nm": 43, "650 nm": 43}, "permittivity_at_633_nm": {"ε1": 1.3, "ε2": 11}, "interband_ε2": {"0.5 eV": 72, "0.75 eV": 36, "1 eV": 25, "1.25 eV": 21, "1.5 eV": 16, "2 eV": 11, "3 eV": 9.5, "5 eV": 8.2}, "colour_CIELAB": {"L*": 71, "a*": -1, "b*": 2, "C*": 3}, "sunlight_absorbed_by_an_opaque_piece_percent": 48, "daylight_through_a_10_nm_film_percent": 37, "width_of_hyperbolic_range_eV": 0.0, "absorption_of_a_small_sphere_in_water_um2_per_um3": {"400 to 700 nm": 19, "700 to 1350 nm": 8.1}, "mean_interband_ε2_from_800_to_2500_nm": 30}, "structure": {"cell": {"a": 4.195, "b": 4.313, "c": 24.218}, "sites": [["La", "2a", 0, 0, 0], ["La", "4j", 0.5, 0, 0.1469], ["Pt", "4i", 0, 0, 0.2481], ["Cu", "4j", 0.5, 0, 0.4032], ["Si", "4i", 0, 0, 0.4499], ["Si", "4j", 0.5, 0, 0.3036]], "relaxed_in": "r²SCAN", "starting_structure": "a calculated one from the Open Quantum Materials Database"}, "ground_state": {"method": "r²SCAN", "program": "dft", "energy_above_hull_meV_per_atom": 87, "magnetic_order": "none"}, "notes_on_the_results": {"notes": ["The free electrons' plasma energy is 3.38 eV (3.7 along a, 3.5 along b and 2.9 along c). The plasmon is given for light polarised along a, where the crystal conducts best. That polarisation's ε₁ first rises through zero at 1.60 eV, but with an ε₂ of 16 that is too damped to count as a plasmon. The lowest zero that is sharp, or has little loss, is the plasmon at 14.42 eV.", "For light polarised along a, the ε₂ of the transitions between bands is already over 1 at 0.3 eV, the lowest energy that is looked at, so no onset is given. A clear window, in which it stays under 1 just above the plasmon, is looked for only where the plasmon lies under 5 eV.", "At 633 nm, by axis, ε is 2.2 + 13i along a, 3.5 + 9.4i along b and −1.7 + 11i along c. Depending on the polarisation, it reflects 44% along a, 36% along b and 47% along c, a contrast of 11 points.", "The absorption of a small sphere of it in water has no strong, clear peak between 0.5 and 5 eV, but rises to 52 μm² per μm³ by 5 eV. The sphere's plasmon needs ε₁ near −3.5 and a small ε₂.", "From 1.60 eV to 2.62 eV, ε₁ is negative for one polarisation and positive for another, and that is the widest of several such stretches. But to count as hyperbolic it has to be larger in size than ε₂ in both, and no such range is 0.05 eV wide. Within that stretch it comes nearest at 1.87 eV, where ε is 1.2 + 13i along a, 2.6 + 9.7i along b and −2.9 + 11i along c."]}, "run_times": {"this_property": ["r²SCAN single point with independent-particle optics (11 atoms, 288 k-points, 174 bands, k·p interpolation between the k-points): 3.3 min on 4 vCPUs (Intel Xeon)."]}}